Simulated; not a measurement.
{"material": "amorphous SiO₂/largely crystalline HfO₂ with an oxide layer of 75% Sr and 25% Zr", "family": "dipole layers between amorphous silica and largely crystalline hafnia", "design": {"dopant": "Sr", "codopant": "Zr", "share": 25}, "added_cations_1e14_per_cm2": {"Sr": 5.44, "Zr": 1.81}, "method": "Learned potentials made this structure. NEP89 quenched the two films, and PET-MAD relaxed them, and then, with every mass set to 25 u, melted the middle of the stack at 5000 K, held it at 3200 K for 4.5 ps, cooled it to 1400 K in 9 ps and then to 100 K, and relaxed it. r²SCAN at 500 eV (PAW, Γ point, dipole correction) then relaxed it for up to 12 steps, towards 0.12 eV/Å. Atoms tagged 0 stayed where the potentials put them, and those tagged 2 moved as one body. The undoped stacks' and crystalline oxides' values were calculated beforehand in the DFT code, with the same PAW files. A threshold shift is the vacuum step of a blank, which is the same stack with a layer of HfO₂, less this stack's.", "check_against_measurements": "This method missed its check: for six elements, differences between mean shifts were 0.32 V off, where 0.25 was allowed and predicting no change gives 0.44. That supports a large change's direction, and not its size. The other quantities are unchecked. Measured with Sr alone, in other stacks: the most negative of five caps of unknown dose (Kirsch et al., Applied Physics Letters, 2008), whose shifts were 0.25 to 0.6 V in size (Sivasubramani et al., VLSI Symposium 2007). No measured shift was compared for Zr.", "limits": "There is no silicon channel, gate metal or fixed charge, and the layer was put at the interface by hand. The potentials have no explicit long-range electrostatics. PET-MAD's energies favour large dipoles more than r²SCAN's do, so it probably exaggerates differences between layers. The slab's free faces can set its gap. The melt's height is fixed by an assumed volume for each oxide, which the added thickness mostly repeats.", "note": "This is one small glass. Its step scatters from glass to glass by 0.6 to 1.2 V, depending on the layer, so only the mean of many is a prediction. A state's shares are as the DFT code divides it among the atoms, and another division would give other shares.", "zero_of_the_shifts": "The blank only adds HfO₂ to HfO₂, which should shift nothing, yet its vacuum step lies 0.26 ± 0.05 V from that of the stack with no layer, for an unknown cause. So the zero of these shifts is unsure by about that much, and those from the blank were mostly more negative than the measured ones.", "threshold_shift_of_all_cells_V": {"mean": -1.057, "standard_error": 0.075, "cells": 128, "mean_from_the_stack_with_no_layer": -0.793}, "r2SCAN": {"vacuum_step_hafnia_less_silica_eV": 0.085, "slab_gap_eV": 3.788, "highest_filled_state_shares": {"Si": 0.0, "O": 0.93, "Hf": 0.03, "Sr": 0.02, "Zr": 0.01}, "lowest_empty_state_shares": {"Si": 0.16, "O": 0.7, "Hf": 0.02, "Sr": 0.12, "Zr": 0.0}, "threshold_shift_V": -1.938, "largest_force_left_eV_per_angstrom": 0.11, "dopants": {"Sr": {"effective_coordination_number": 4.75, "oxygen_bond_angstrom": 2.504, "share_of_its_oxygens_on_Si": 0.5, "share_of_its_oxygens_on_Hf": 0.5}, "Zr": {"effective_coordination_number": 5.91, "oxygen_bond_angstrom": 2.111, "share_of_its_oxygens_on_Si": 0.31, "share_of_its_oxygens_on_Hf": 0.62}}, "Si_O_Si_bridges": 43, "oxygens_on_one_Si": 10, "O_O_bonds": 0}, "structure_from_the_learned_potentials": {"cell_angstrom": [10.5, 10.5, 29.0], "elements": "Si Si Si O O O O O Si O O O O O O O O O Si O Si O O O Si O O O O O Si O Si O O Si Si O Si Si Si O O O Si O O O Si O O Si O Si Si O O O O O O O O Si O O O Si Si O Si Si Hf O O Hf Hf O Hf O O O O O O Hf O Hf O Hf Hf O O Hf Hf O O O O Hf O O Hf O O O O Hf Hf Hf O Hf O O O O O Hf O O O O O Hf O Hf Hf O Hf O O O Hf O Hf O O O O O Hf O O O O O O Sr O O O Sr Sr Zr Sr O O O Sr Sr O Zr", "tags": "101000110010010110110100101010110101100011110110011011010001100101011000122122212221121222221212122211121121112211112121112121221111222221211121111111111111111111", "positions_angstrom": [[4.776, 8.343, 11.349], [5.356, 6.507, 5.838], [5.409, 1.862, 9.218], [4.18, 5.397, 5.677], [1.628, 4.806, 5.606], [1.114, 8.47, 7.772], [4.604, 2.874, 10.178], [5.134, 4.249, 12.506], [8.049, 5.33, 6.05], [6.78, 2.412, 8.503], [4.566, 3.259, 18.2], [6.089, 2.103, 5.986], [2.906, 4.525, 7.901], [2.65, 3.892, 11.742], [0.042, 10.028, 5.974], [9.906, 1.103, 10.263], [5.863, 9.41, 11.988], [6.75, 5.894, 5.245], [2.992, 5.596, 9.107], [5.019, 7.051, 12.227], [1.043, 8.726, 6.18], [5.391, 8.09, 9.812], [2.514, 9.02, 5.621], [9.442, 9.755, 8.306], [0.752, 1.555, 9.468], [4.476, 9.098, 7.524], [5.809, 1.333, 13.088], [7.927, 3.803, 6.558], [10.028, 10.496, 14.641], [8.487, 1.21, 6.755], [8.87, 4.542, 11.13], [1.971, 0.619, 10.04], [0.017, 8.71, 8.93], [10.437, 4.573, 11.717], [3.513, 2.834, 5.964], [0.64, 0.733, 13.732], [9.109, 1.58, 11.571], [0.571, 7.324, 5.52], [4.574, 1.642, 6.338], [4.758, 7.742, 8.358], [4.241, 4.095, 11.204], [10.098, 1.766, 12.832], [5.88, 0.734, 10.277], [1.275, 10.228, 12.527], [0.358, 5.767, 5.959], [1.054, 3.082, 9.814], [0.707, 8.938, 10.364], [5.62, 6.753, 7.421], [9.351, 6.058, 8.484], [1.632, 5.584, 9.993], [9.008, 4.891, 9.533], [4.083, 9.208, 5.944], [4.202, 5.322, 10.141], [1.298, 4.264, 10.889], [9.804, 0.37, 7.178], [9.554, 7.435, 9.311], [4.896, 7.964, 5.219], [0.142, 5.61, 7.579], [4.504, 1.344, 7.942], [7.966, 0.431, 11.874], [3.508, 4.384, 15.884], [0.369, 1.413, 7.882], [4.37, 0.25, 5.52], [4.212, 5.787, 16.256], [9.456, 5.36, 5.223], [3.023, 6.919, 16.413], [3.315, 7.041, 8.525], [1.87, 9.85, 11.09], [6.279, 0.488, 11.842], [8.207, 6.273, 7.37], [3.06, 4.377, 6.278], [7.349, 2.369, 6.967], [6.418, 7.626, 18.173], [9.849, 5.154, 23.725], [6.353, 7.961, 23.78], [2.713, 7.505, 18.41], [1.103, 9.112, 23.349], [9.851, 10.404, 23.726], [8.1, 3.862, 23.354], [6.31, 3.639, 20.029], [1.101, 7.642, 21.959], [1.1, 5.118, 21.767], [2.85, 5.154, 23.72], [2.861, 3.696, 20.018], [1.095, 6.085, 18.212], [2.851, 1.278, 22.25], [2.825, 0.994, 20.173], [8.103, 9.111, 23.354], [6.348, 2.712, 23.781], [6.35, 1.275, 22.256], [1.1, 3.862, 23.348], [8.099, 2.391, 21.967], [6.332, 0.949, 19.939], [2.852, 6.528, 22.25], [6.252, 2.08, 18.113], [4.609, 10.368, 21.768], [8.27, 1.054, 18.044], [2.852, 7.964, 23.776], [4.606, 5.118, 21.769], [4.601, 3.862, 23.351], [2.951, 6.231, 20.014], [9.824, 6.199, 20.122], [1.054, 10.084, 19.654], [8.102, 7.641, 21.964], [9.741, 3.722, 19.537], [1.049, 8.626, 18.07], [8.1, 5.115, 21.77], [8.371, 4.879, 16.393], [9.979, 2.228, 18.186], [2.865, 2.211, 18.595], [4.604, 7.642, 21.962], [9.849, 1.276, 22.253], [4.488, 8.526, 18.173], [6.289, 6.22, 20.08], [8.359, 2.998, 11.328], [6.434, 8.984, 19.706], [8.1, 10.366, 21.771], [8.18, 10.158, 19.579], [6.35, 5.152, 23.728], [9.88, 1.027, 20.077], [4.918, 5.898, 17.803], [7.534, 3.676, 17.838], [1.099, 10.367, 21.766], [1.098, 4.758, 19.683], [9.854, 7.964, 23.777], [4.596, 9.995, 19.676], [4.605, 9.112, 23.351], [1.099, 2.391, 21.959], [7.892, 4.786, 19.692], [6.448, 8.363, 16.382], [8.356, 8.708, 18.038], [7.98, 6.136, 18.122], [6.352, 6.526, 22.254], [4.602, 2.393, 21.961], [9.85, 6.527, 22.252], [6.352, 10.402, 23.729], [2.852, 10.405, 23.719], [9.873, 8.955, 19.963], [2.849, 2.714, 23.774], [7.49, 4.485, 14.685], [4.675, 4.774, 19.649], [2.78, 8.987, 19.919], [9.851, 2.714, 23.778], [9.674, 6.43, 16.271], [9.663, 3.338, 16.365], [1.117, 0.957, 18.121], [6.106, 1.504, 16.205], [1.194, 4.927, 16.014], [3.289, 9.044, 11.213], [5.296, 6.123, 15.121], [7.87, 5.585, 11.775], [8.679, 8.58, 15.437], [4.773, 9.867, 16.046], [9.874, 7.402, 18.477], [7.962, 1.949, 14.702], [1.879, 1.526, 14.358], [1.305, 3.44, 18.046], [4.335, 0.715, 18.082], [4.062, 2.692, 14.243], [8.019, 8.062, 11.437], [7.583, 7.448, 13.626], [6.383, 5.912, 13.456]]}, "structure_after_r2SCAN": {"cell_angstrom": [10.5, 10.5, 29.0], "elements": "Si Si Si O O O O O Si O O O O O O O O O Si O Si O O O Si O O O O O Si O Si O O Si Si O Si Si Si O O O Si O O O Si O O Si O Si Si O O O O O O O O Si O O O Si Si O Si Si Hf O O Hf Hf O Hf O O O O O O Hf O Hf O Hf Hf O O Hf Hf O O O O Hf O O Hf O O O O Hf Hf Hf O Hf O O O O O Hf O O O O O Hf O Hf Hf O Hf O O O Hf O Hf O O O O O Hf O O O O O O Sr O O O Sr Sr Zr Sr O O O Sr Sr O Zr", "tags": "101000110010010110110100101010110101100011110110011011010001100101011000122122212221121222221212122211121121112211112121112121221111222221211121111111111111111111", "positions_angstrom": [[4.743, 8.363, 11.318], [5.356, 6.507, 5.838], [5.416, 1.838, 9.206], [4.18, 5.397, 5.677], [1.628, 4.806, 5.606], [1.114, 8.47, 7.772], [4.562, 2.792, 10.175], [5.075, 4.211, 12.453], [8.049, 5.33, 6.05], [6.78, 2.412, 8.503], [4.175, 3.144, 17.874], [6.089, 2.103, 5.986], [2.906, 4.525, 7.901], [2.592, 3.862, 11.679], [0.042, 10.028, 5.974], [9.859, 1.107, 10.239], [5.887, 9.377, 11.936], [6.75, 5.894, 5.245], [2.988, 5.596, 9.104], [4.831, 7.069, 12.206], [1.043, 8.726, 6.18], [5.388, 8.076, 9.803], [2.514, 9.02, 5.621], [9.442, 9.755, 8.306], [0.708, 1.586, 9.47], [4.476, 9.098, 7.524], [5.711, 1.328, 12.94], [7.927, 3.803, 6.558], [9.862, 10.449, 14.507], [8.487, 1.21, 6.755], [8.828, 4.555, 11.097], [1.934, 0.678, 10.055], [0.017, 8.71, 8.93], [10.394, 4.625, 11.696], [3.513, 2.834, 5.964], [0.556, 0.702, 13.727], [9.094, 1.599, 11.565], [0.571, 7.324, 5.52], [4.574, 1.642, 6.338], [4.758, 7.742, 8.358], [4.186, 4.034, 11.164], [10.123, 1.792, 12.786], [5.914, 0.663, 10.188], [1.26, 10.221, 12.529], [0.358, 5.767, 5.959], [0.96, 3.127, 9.774], [0.71, 8.959, 10.353], [5.62, 6.753, 7.421], [9.351, 6.058, 8.484], [1.622, 5.611, 9.98], [9.007, 4.868, 9.496], [4.083, 9.208, 5.944], [4.204, 5.263, 10.102], [1.246, 4.29, 10.858], [9.804, 0.37, 7.178], [9.566, 7.43, 9.308], [4.896, 7.964, 5.219], [0.142, 5.61, 7.579], [4.504, 1.344, 7.942], [7.951, 0.452, 11.876], [3.17, 4.391, 15.563], [0.369, 1.413, 7.882], [4.37, 0.25, 5.52], [3.894, 5.757, 15.987], [9.456, 5.36, 5.223], [2.745, 6.93, 16.075], [3.315, 7.041, 8.525], [1.854, 9.894, 11.085], [6.268, 0.46, 11.765], [8.207, 6.273, 7.37], [3.06, 4.377, 6.278], [7.349, 2.369, 6.967], [6.075, 7.521, 17.882], [9.487, 4.959, 23.426], [5.99, 7.766, 23.482], [2.387, 7.354, 18.134], [0.741, 8.917, 23.051], [9.489, 10.209, 23.427], [7.738, 3.666, 23.055], [5.937, 3.453, 19.696], [0.739, 7.447, 21.66], [0.737, 4.923, 21.468], [2.488, 4.959, 23.422], [2.494, 3.512, 19.732], [0.788, 5.929, 17.909], [2.489, 1.083, 21.952], [2.483, 0.807, 19.868], [7.741, 8.916, 23.055], [5.986, 2.516, 23.482], [5.988, 1.08, 21.957], [0.738, 3.667, 23.05], [7.736, 2.196, 21.669], [5.98, 0.79, 19.646], [2.49, 6.333, 21.952], [5.874, 1.966, 17.855], [4.247, 10.172, 21.469], [7.905, 0.928, 17.715], [2.49, 7.769, 23.477], [4.244, 4.923, 21.47], [4.239, 3.667, 23.052], [2.588, 6.053, 19.729], [9.492, 6.017, 19.822], [0.707, 9.906, 19.363], [7.74, 7.446, 21.666], [9.366, 3.566, 19.226], [0.704, 8.472, 17.779], [7.738, 4.92, 21.472], [8.069, 4.781, 16.153], [9.647, 2.062, 17.915], [2.507, 2.053, 18.304], [4.241, 7.447, 21.664], [9.487, 1.081, 21.955], [4.147, 8.41, 17.897], [5.923, 6.04, 19.787], [8.343, 3.011, 11.309], [6.092, 8.832, 19.428], [7.738, 10.171, 21.472], [7.832, 10.01, 19.289], [5.988, 4.957, 23.429], [9.518, 0.861, 19.764], [4.487, 5.817, 17.568], [7.134, 3.572, 17.512], [0.737, 10.172, 21.468], [0.743, 4.598, 19.385], [9.492, 7.768, 23.478], [4.244, 9.853, 19.388], [4.242, 8.917, 23.053], [0.737, 2.196, 21.661], [7.509, 4.629, 19.398], [6.116, 8.355, 16.13], [8.022, 8.57, 17.778], [7.625, 6.017, 17.856], [5.99, 6.33, 21.956], [4.239, 2.198, 21.663], [9.488, 6.332, 21.954], [5.989, 10.207, 23.431], [2.49, 10.21, 23.421], [9.527, 8.787, 19.689], [2.487, 2.519, 23.476], [7.294, 4.386, 14.408], [4.291, 4.617, 19.362], [2.429, 8.804, 19.626], [9.489, 2.518, 23.48], [9.361, 6.337, 16.057], [9.322, 3.218, 16.112], [0.77, 0.793, 17.838], [5.697, 1.481, 15.906], [0.864, 4.774, 15.728], [3.295, 9.133, 11.164], [5.141, 6.015, 14.999], [7.798, 5.61, 11.665], [8.429, 8.582, 15.327], [4.317, 9.706, 15.762], [9.546, 7.242, 18.208], [7.712, 1.827, 14.618], [1.782, 1.426, 14.452], [0.948, 3.285, 17.752], [4.005, 0.59, 17.795], [4.01, 2.612, 14.25], [8.061, 8.072, 11.436], [7.445, 7.416, 13.52], [6.24, 5.873, 13.334]]}, "run_times": ["melt and quench of 2 cells with the learned potential PET-MAD, 64 runs (162 atoms): 3,407 to 6,170 s each on 4 vCPUs (AMD EPYC).", "r²SCAN relaxation, 128 runs (162 atoms): 111 to 1,262 s each on 16 vCPUs (AMD EPYC, Intel Xeon).", "HSE06 single point, 4 runs (162 atoms): 439 to 702 s each on 16 vCPUs (AMD EPYC)."]}